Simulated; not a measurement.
{"formula": "B4C", "space_group": "Cm", "property": "relaxed structure and ground state", "method": {"name": "BLYP", "program": "dft", "in_general": "The crystal is relaxed with density functional theory in a plane-wave PAW code, using BLYP, a GGA functional, with spin. DFT starts from a learned potential's guess (PET-MAD or PET-OMat) where that lies near the starting structure, and from the starting structure too where the guess goes far. A few collinear magnetic orders are tried wherever a moment survives, and the relaxation keeps the starting symmetry unless such an order lowers it. All this is at 0 K, for perfectly ordered crystals, without zero-point energy, spin–orbit coupling, a Hubbard U or long-range dispersion forces.", "caveats": ["Real boron carbide has mostly B₁₁C icosahedra and C–B–C chains, and is rhombohedral because the C takes different places in different icosahedra. In this ordered monoclinic model it always takes the same."]}, "structure": {"cell": {"a": 8.816, "b": 5.641, "c": 5.093, "beta": 118.94}, "sites": [["B", "2a", 0, 0, 0], ["B", "2a", 0.1861, 0, 0.6557], ["B", "2a", 0.3842, 0, 0.6306], ["B", "2a", 0.6944, 0, 0.8102], ["B", "4b", 0.0252, 0.1623, 0.3229], ["B", "4b", 0.133, 0.2563, 0.1195], ["B", "4b", 0.2516, 0.2537, 0.5133], ["B", "4b", 0.3577, 0.1612, 0.3055], ["C", "2a", 0.1967, 0, 0.9935], ["C", "2a", 0.5744, 0, 0.9243], ["C", "2a", 0.8161, 0, 0.7011]], "relaxed_in": "BLYP", "starting_structure": "a calculated one from the Materials Project", "before_relaxation": {"space_group": "Cm", "cell": {"a": 8.755, "b": 5.594, "c": 5.046, "beta": 118.8}, "sites": [["B", "2a", 0, 0, 0], ["B", "2a", 0.1852, 0, 0.6566], ["B", "2a", 0.3833, 0, 0.631], ["B", "2a", 0.6939, 0, 0.8082], ["B", "4b", 0.0248, 0.1625, 0.3239], ["B", "4b", 0.1327, 0.2569, 0.1184], ["B", "4b", 0.2509, 0.2544, 0.5141], ["B", "4b", 0.3566, 0.161, 0.3039], ["C", "2a", 0.1964, 0, 0.9943], ["C", "2a", 0.5729, 0, 0.9228], ["C", "2a", 0.8176, 0, 0.7012]]}}, "values": {"volume_Å3_per_atom": 7.39, "density_g_per_cm3": 2.48, "formation_energy_eV_per_atom": -0.12, "band_gap_eV": 3.08, "least_direct_gap_eV": 3.32, "magnetic_order": "none"}, "notes_on_the_results": {"notes": ["Relaxed B₄C: space group Cm, 15 atoms in the primitive cell, 7.39 Å³ per atom, 2.48 g/cm³", "Neighbours: B1 and B6 have 2 C at 1.60 to 1.78 Å and 4 B at 1.76 to 1.81 Å. B2, B3 and B7 have 1 C at 1.62 to 1.68 Å and 5 B at 1.76 to 1.84 Å. B4 has 2 C at 1.43 Å (179° apart). B5 has 6 B at 1.75 to 1.84 Å. B8 has 5 B at 1.75 to 1.82 Å and 1 C at 1.78 Å. C1 has 6 B (1 at 1.68, 1 at 1.75 and 4 at 1.78 Å). C2 and C3 have 4 B (1 at 1.43 and 3 at 1.60 to 1.63 Å).", "Formation energy: −0.120 eV per atom, from α-rhombohedral B (space group R-3m) and graphite (space group P6_3/mmc).", "Magnetism: no moments survive from a start with parallel spins.", "Band gap (BLYP): 3.08 eV, indirect, from the zone-boundary point k = (1, 0, 0) to the zone-boundary point k = (0, 0, 0.5). The least direct gap is 3.32 eV, at the zone-boundary point k = (0, 0, 0.5). Here k is in the reciprocal axes of the conventional cell."]}, "run_times": {"this_calculation": ["The learned potential PET-MAD, first guess at the structure, which DFT may not use (15 atoms): 10 s on 4 vCPUs (AMD EPYC).", "BLYP single point, 2 runs (15 atoms): 7 s (80 k-points, spin-polarised) and 9 s (392 k-points) on 4 vCPUs (Intel Xeon).", "BLYP relaxation (15 atoms, 80 k-points, 7 steps): 17 s on 4 vCPUs (Intel Xeon).", "BLYP single point with band energies, 2 runs (15 atoms, 80 k-points): 9 s (bands at 15 k-points) and 10 s (bands at 140 k-points) on 4 vCPUs (Intel Xeon).", "Together these used 4.1 vCPU-minutes."]}}